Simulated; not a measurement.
{"formula": "Rb3WCl2F6", "space_group": "P-3m1", "property": "Bader charges", "method": {"name": "r²SCAN+U (U = 3 eV on W), with Bader's analysis of the density", "program": "our DFT code", "known_error": "In our tests on over 100 crystals, our DFT code's and VASP's mean charges of an element differed by 0.01 e in the median, and by about 0.3 e at most, in perchlorates, where our DFT code's match a calculation with all the electrons."}, "notes": ["A Bader charge is not an oxidation state: in a salt it's usually smaller, and in an alloy it also counts how the atoms share the space.", "Our own script averages the atoms' charges, and gives any maximum of the density on a bond between two like atoms of a non-metal or metalloid to those atoms.", "The values leave out spin–orbit coupling.", "The remaining notes are on the crystal's structure and ground state.", "The gap in r²SCAN+U may be too narrow, but a U on Mo or W can also open a gap in a crystal that is really a metal.", "The magnetic orders were compared without spin–orbit coupling, which is strong on W, and can change which is lowest.", "r²SCAN+U can choose the wrong magnetic order, or give one to a crystal that really has none.", "A U can give moments to a compound with one d electron that really has none, as it does the metal SrVO₃, and VO₂, whose ions really pair."], "structure": {"cell": {"a": 8.333, "c": 4.442}, "sites": [["Rb", "3e", 0.5, 0, 0], ["W", "1b", 0, 0, 0.5], ["Cl", "2d", "1/3", "2/3", 0.4871], ["F", "6i", 0.1114, 0.8886, 0.73]], "relaxed_in": "r²SCAN+U (U = 3 eV on W)", "starting_structure": "a calculated one from the Alexandria database"}, "values": {"mean_charges_e": {"Rb": 0.89, "W": 3.19, "Cl": -0.84, "F": -0.7}, "mean_basin_volumes_Å3": {"Rb": 28.2, "W": 9.5, "Cl": 36.7, "F": 16.4}}, "ground_state": {"method": "r²SCAN+U", "program": "our DFT code", "energy_above_hull_meV_per_atom": 26, "magnetic_order": "antiferromagnetic"}, "notes_on_the_results": {"notes": ["The remaining notes are on the crystal's structure and ground state.", "The crystal's relaxation began in space group C2/m with 12 atoms in the primitive cell, and ended within 0.03 Å of the higher symmetry of space group P-3m1."]}, "run_times": {"this_property": ["Our DFT code, r²SCAN+U single point with Bader charges (24 atoms, 72 k-points, spin-polarised): 44 s on 16 vCPUs (Intel Xeon)."]}}